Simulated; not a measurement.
{"title": "Co-reactant's ligand exchange, on α-cristobalite SiO₂(101) with 4.9 single silanols per nm²: first SiH₂(NHtBu)₂ binds at O–H and loses NHtBu as tBuNH₂; and in this step MeOH replaces the grafted group's NHtBu with OMe, releasing tBuNH₂", "sort": "co-reactant's ligand exchange", "process": "Steps of this sort occur in a co-reactant's half-cycle of atomic layer deposition. These molecules and this surface are one of many combinations that were calculated for comparison, and need not be a working process.", "equation": "O–SiH₂(NHtBu)* + MeOH → O–SiH₂(OMe)* + tBuNH₂", "notation": "A star marks what is bound to the surface. The atoms before a grafted atom count the surface's hydrogens that its ligands have taken, and it may be bonded to more. NHtBu is tert-butylamido.", "surface": "α-cristobalite SiO₂(101) with 4.9 single silanols per nm², carrying the product of O–H* + SiH₂(NHtBu)₂ → O–SiH₂(NHtBu)* + tBuNH₂. Its Si atom is bonded to one O of the face's own", "molecules": ["SiH₂(NHtBu)₂, bis(tert-butylamino)silane (BTBAS)", "MeOH, methanol", "tBuNH₂, tert-butylamine"], "series": [{"series": "on α-cristobalite SiO₂(101) with 4.9 single silanols per nm²: first SiH₂L₂ binds at O–H and loses L as HL; and in this step MeOH replaces the grafted group's L with OMe, releasing HL", "what_changes": "the ligand L", "here": "NHtBu"}, {"series": "on α-cristobalite SiO₂(101) with 4.9 single silanols per nm²: first SiH₂(NHtBu)₂ binds at O–H and loses NHtBu as tBuNH₂; and in this step HY replaces the grafted group's NHtBu with Y, releasing tBuNH₂", "what_changes": "the molecule HY", "here": "MeOH"}], "method": {"slab": "The slab was cut from the bulk crystal, with two sheets of tetrahedra. Its lowest layers are held at the bulk's places, and their cut bonds are capped with H. Its top was annealed with the learned potential PET-MAD-S 1.6, and r²SCAN+rVV10 then chose among several forms. The cell has r²SCAN+rVV10's own lattice constants. For this record DFT relaxed all but the 40 held atoms of the slab's 129 (Si₃₃C₄H₂₇NO₆₄), in a periodic cell of 12.86 by 12.86 Å at 99° (1.63 nm²) that is 25 Å high. Any DFT that went into making the slab beforehand, as for its lattice constants, was done in our DFT code, another plane-wave PAW code.", "dft": "Plane-wave PAW DFT in VASP 6.6.1, with a cutoff of 500 eV, the Γ point alone, Gaussian smearing of 0.01 eV and a dipole correction. Each gas is one molecule in a box, at the same cutoff. The PAW datasets are VASP's C_GW_new, H_GW, N_GW_new, O_GW_new and Si, whose projectors are applied in real space on slabs. Structures were converged on r²SCAN+rVV10's own forces, to 0.03 eV/Å unless a doubt says otherwise, by our optimiser, in which a learned potential only chooses the next point. Each energy is then a single point from a fresh start, with its total moment held at a whole number. Where a closed shell on a slab had orbitals that polarise easily, or a narrow gap, a start with opposed moments was tried too, and a triplet if that won, if the gap was narrow or, in r²SCAN+rVV10, if one atom had filled and empty levels close together. A molecule with a small gap was tried at other total moments. Other methods began from r²SCAN+rVV10's moments, and on a slab kept an open shell's total. The lowest state is given, and that search can miss a lower one. The values in HSE06-D3(BJ), rev-vdW-DF2 and RPBE are such single points on r²SCAN+rVV10's structures, and not those methods' own minima or saddles. RPBE has no dispersion term, so can put a state that dispersion binds, as it does a large adsorbed molecule, far too high. Short launches in RPBE start each run, seed its spins, and print the charges of r²SCAN+rVV10's orbitals, which they then hold still. Their energies and forces, of which VASP can warn, aren't used.", "search": "Paths were searched with the potential PET-MAD (PET-MAD-S 1.6, learned from r²SCAN without spin), with D3(BJ) added. From 3 choices of reacting atoms it relaxed 215 poses with the bonds half made, tried to climb from 32 of them to saddles, and drove the bonds from 20 other starts, and found 38 paths, repeats included. The choices were of these sorts: at the grafted Si, with the molecule's hydrogen going straight to the NHtBu; at the grafted Si, with the molecule's proton passed on by an OH bonded to one Si. A second learned potential made 153 further searches for saddles and relaxed 200 poses of the adsorbed gas. 6 of the lowest paths were then tried in DFT. The record gives one that runs downhill from the gas if there is one, and otherwise the lowest, preferring those without side reactions. Each saddle has a negative curvature in DFT, and was followed down on both sides. A lower path, or another reaction altogether, may exist. Any barrier between the gas and the path's start wasn't searched for in DFT.", "clusters": "A value “on a cluster” is the slab's in HSE06-D3(BJ), plus the named method's less HSE06-D3(BJ)'s on C5H21NO3Si2, which is cut from each structure around the reacting atoms, with H on its 4 cut bonds. A gas is its own cluster. Those runs are PySCF's, all-electron and scalar-relativistic (X2C), with density fitting and no counterpoise correction. The functionals are in x2c-TZVPPall with added diffuse functions, and the VV10 and rVV10 terms are evaluated on densities that were converged without them. CCSD(T) is on restricted Hartree–Fock orbitals in x2c-TZVPPall, with a frozen core, and without the empty natural orbitals that MP2 and HSE06 hardly fill. MP2 adds those orbitals and the step to x2c-QZVPPall with diffuse functions, without extrapolating. Whatever the cluster leaves out, such as most of a molecule's binding by dispersion, stays the hybrid's. As a test of the cut, the change from r²SCAN+rVV10 to HSE06-D3(BJ) in the reaction energy differs by 0.03 eV between cluster and slab, or 23% of that value. In six other cases, ωB97M-V's values on a cluster lay a mean 0.07 eV (6%) from its values on the whole slab in our DFT code, mostly binding more, and 0.19 eV (25%) for one adsorption.", "zero_point_terms": "They are harmonic, from the vibrations of 16 atoms at and around the reacting bonds, with all the others held. Each is for r²SCAN+rVV10's own states, and needn't suit a method whose value is between others. None is given for a value whose free molecule isn't wholly among those atoms. DFT's are from central differences of 0.03 Å, which soften the turning of an X–H, so that a free H₂'s or HF's reads up to about 200i cm⁻¹. "}, "known_errors": ["This sort of step missed our check against measurements. Against 4 measured apparent activation energies, of silanes with silica's OH and of water with Al–CH₃, with zero-point terms added, r²SCAN+rVV10 was off by 0.27 eV on average (31% of their mean size), and too low in 2. On the same structures the error was 0.26 eV (30%) in HSE06-D3(BJ), 0.28 eV (33%) in rev-vdW-DF2, 0.48 eV (56%) in RPBE. Of 5 differences over 0.3 eV between those cases, r²SCAN+rVV10 had the right sign in 3, and was off by 0.45 eV (55%) on average. One reference was measured in supercritical CO₂, and one is our slope through two measured rates. No barrier of a metal precursor, or on a nitride, was checked. As a rough test of energies, one molecule's ligand exchanges in r²SCAN+rVV10 released this share of a whole cycle's measured heat, which includes the film's condensation: 72% for Al₂O₃. These checks, and any counts of repeated searches, are from calculations in our DFT code, another code. On our DFT code's structures for 81 cases, VASP's barriers and energies differed from that code's by a mean 0.016 eV in r²SCAN+rVV10 (1.4% of their mean size), by 0.009 eV or less in HSE06-D3(BJ) and RPBE (under 1%), and by 0.031 eV in rev-vdW-DF2 (3%). In the 38 quickest of 64 cases that were repeated whole, r²SCAN+rVV10's values differed by a median 0.013 eV (1%). But three of those searches ended with another path or site, and had values up to fourfold, or 1.5 eV, apart.", "In 97 random steps of this kind, searched with one potential, a second search with twice the tries found a path more than 0.1 eV lower, or one with no barrier, in 16, where barriers averaged 0.9 eV. Three slower ones hadn't ended, and neither search can find a mechanism that wasn't among its routes.", "In our DFT code, a finer k-mesh moved barriers and reaction energies by under 0.01 eV on average (under 1%), and by 0.17 eV at most.", "Energies are electronic ones, extrapolated to no smearing, with no zero-point, thermal or entropy terms and no spin–orbit coupling. They hold for this slab and coverage, and the slab's size wasn't varied for this case."], "doubts": ["Some of these results are doubtful; see the notes after them."], "reacting_bonds": {"site_and_mechanism": "at the grafted Si, with the molecule's proton passed on by an OH bonded to one Si", "bonds_to_form": ["Si112–O131", "H135–O98", "H101–N119"], "bonds_to_break": ["O131–H135", "O98–H101"], "bonds_free_to_break_or_stay": ["Si112–N119"]}, "outcome": "One saddle was found on the path. The path's largest rise is from the adsorbed complex to the products apart.", "values": [{"quantity": "barrier, for a part of the step", "definition": "The energy of the saddle less that of the adsorbed complex. The path itself starts 0.21 eV above the latter, and no barrier between those two was calculated.", "eV": {"r²SCAN+rVV10": 0.59, "CCSD(T) on a cluster": 0.77, "HSE06-D3(BJ)": 0.73, "rev-vdW-DF2": 0.59, "RPBE": 0.87, "ωB97M-V on a cluster": 0.71}, "agreement": "The slab's 3 methods with dispersion span 0.14 eV, or 24% of r²SCAN+rVV10's value.", "zero_point_term_to_add_eV": {"r²SCAN+rVV10": -0.01}}, {"quantity": "saddle's energy from the gas, for a part of the step", "definition": "The energy of the saddle less that of the reactants apart. It's negative where the saddle lies below the gas's level.", "eV": {"r²SCAN+rVV10": -0.27, "CCSD(T) on a cluster": -0.05, "HSE06-D3(BJ)": -0.12, "rev-vdW-DF2": -0.22, "RPBE": 0.56, "ωB97M-V on a cluster": -0.11}, "agreement": "The slab's 3 methods with dispersion agree on the sign, and span 0.15 eV, or 56% of r²SCAN+rVV10's value. RPBE, without dispersion, has the opposite sign to r²SCAN+rVV10.", "zero_point_term_to_add_eV": {"r²SCAN+rVV10": 0.06}}, {"quantity": "reverse barrier, for a part of the step", "definition": "The energy of the saddle less that of the path's end.", "eV": {"r²SCAN+rVV10": 0.15, "CCSD(T) on a cluster": 0.22, "HSE06-D3(BJ)": 0.18, "rev-vdW-DF2": 0.11, "RPBE": 0.21, "ωB97M-V on a cluster": 0.21}, "agreement": "The slab's 3 methods with dispersion span 0.07 eV, or 47% of r²SCAN+rVV10's value.", "zero_point_term_to_add_eV": {"r²SCAN+rVV10": -0.06}}, {"quantity": "largest rise", "definition": "Each method's own largest rise from one state to a later one, between the reactants and the products, among the states that it calculated. In r²SCAN+rVV10 it's from the adsorbed complex to the products apart.", "eV": {"r²SCAN+rVV10": 0.72, "CCSD(T) on a cluster": 0.77, "HSE06-D3(BJ)": 0.79, "rev-vdW-DF2": 0.7, "RPBE": 0.87, "ωB97M-V on a cluster": 0.71}, "agreement": "The slab's 3 methods with dispersion span 0.09 eV, or 13% of r²SCAN+rVV10's value."}, {"quantity": "adsorption energy", "definition": "The energy of the adsorbed complex less that of the reactants apart. It's negative where the gas binds, before it reacts. Only places near the reacting sites were searched.", "eV": {"r²SCAN+rVV10": -0.86, "CCSD(T) on a cluster": -0.82, "HSE06-D3(BJ)": -0.84, "rev-vdW-DF2": -0.81, "RPBE": -0.31, "ωB97M-V on a cluster": -0.82}, "agreement": "The slab's 3 methods with dispersion agree on the sign, and span 0.05 eV, or 6% of r²SCAN+rVV10's value. RPBE, without dispersion, has the same sign as r²SCAN+rVV10.", "zero_point_term_to_add_eV": {"r²SCAN+rVV10": 0.07}}, {"quantity": "reaction energy", "definition": "The energy of the products apart less that of the reactants apart. It's negative where the step releases energy. The surface after was relaxed from this path's end, and may not be in its lowest form.", "eV": {"r²SCAN+rVV10": -0.14, "CCSD(T) on a cluster": -0.17, "HSE06-D3(BJ)": -0.06, "rev-vdW-DF2": -0.11, "RPBE": -0.48, "ωB97M-V on a cluster": -0.13}, "agreement": "The slab's 3 methods with dispersion agree on the sign, and span 0.08 eV, or 57% of r²SCAN+rVV10's value. RPBE, without dispersion, has the same sign as r²SCAN+rVV10."}, {"quantity": "reaction energy to the lowest product found", "definition": "The same equation's energy, to the lowest product of a separate search over sites and conformers, which a learned potential proposed and DFT relaxed. No path to that product was calculated. This case's series take this value. Its route or site, before it relaxed: at the grafted Si, with the molecule's hydrogen going straight to the NHtBu. In it Si112 is bonded to H113, H114, O104 and O131; O131 is bonded to C130 and Si112.", "eV": {"r²SCAN+rVV10": -0.26, "HSE06-D3(BJ)": -0.19, "rev-vdW-DF2": -0.24, "RPBE": -0.49}, "agreement": "The slab's 3 methods with dispersion agree on the sign, and span 0.07 eV, or 27% of r²SCAN+rVV10's value. RPBE, without dispersion, has the same sign as r²SCAN+rVV10."}, {"quantity": "reaction energy before anything leaves", "definition": "The energy of the path's end less that of the reactants apart.", "eV": {"r²SCAN+rVV10": -0.42, "CCSD(T) on a cluster": -0.28, "HSE06-D3(BJ)": -0.3, "rev-vdW-DF2": -0.33, "RPBE": 0.35, "ωB97M-V on a cluster": -0.32}, "agreement": "The slab's 3 methods with dispersion agree on the sign, and span 0.12 eV, or 29% of r²SCAN+rVV10's value. RPBE, without dispersion, has the opposite sign to r²SCAN+rVV10.", "zero_point_term_to_add_eV": {"r²SCAN+rVV10": 0.12}}, {"quantity": "desorption energy of what leaves", "definition": "The energy of the products apart less that of the path's end. It includes the surface's relaxation afterwards, and no barrier to it was searched for.", "eV": {"r²SCAN+rVV10": 0.28, "CCSD(T) on a cluster": 0.11, "HSE06-D3(BJ)": 0.24, "rev-vdW-DF2": 0.22, "RPBE": -0.83, "ωB97M-V on a cluster": 0.19}, "agreement": "The slab's 3 methods with dispersion agree on the sign, and span 0.06 eV, or 21% of r²SCAN+rVV10's value. RPBE, without dispersion, has the opposite sign to r²SCAN+rVV10."}], "notes": ["No rate is given, since the barrier or the vibrations that were calculated don't support one.", "HSE06-D3(BJ)'s exact exchange is on VASP's coarser grid (PRECFOCK = Fast). "], "states": {"about": "All of these are r²SCAN+rVV10's, unless a key names another method. An atom's number is its place in the cell, and a bonded neighbour is any atom within about 1.3 times the sum of the covalent radii, which at a saddle can be a mere contact. Energies count from the surface before the step, with any arriving gas far away. An imaginary wavenumber is from DFT's curvature along a direction that the optimiser's model gave, so its size is roughly a lower limit. Stiff vibrations are the harmonic ones above 1300 cm⁻¹, of the atoms around the reacting bonds alone. A slab's gap and edges are those of the whole thin slab at its k-points, surface states and underside included, so they aren't the material's own. Where a molecule has no bound empty level, its LUMO is a state of its box. The dipole is the whole cell's, and is positive where its positive end is on top. Bader's charges are from VASP's smooth valence density, in basins that critic2 found, and in tests lay up to 0.23 e from those of our DFT code (about 6% of Si's, and 10% of H's). ", "in_order": [{"state": "the surface before the step", "is": "a minimum", "lengths_Å": {"H101–N119": 1.69, "O98–H101": 1.02, "Si112–N119": 1.74}, "stiff_vibrations_per_cm": [1391, 2215, 2222, 2756, 3390], "bonded_neighbours_Å": {"O98": "H101 1.02, Si74 1.62", "H101": "O98 1.02", "Si112": "H113 1.48, H114 1.48, O104 1.63, N119 1.74", "N119": "H129 1.02, C116 1.49, Si112 1.74"}, "bader_charges_e": {"O98": -1.5, "H101": 0.64, "Si112": 2.9, "N119": -1.57}, "gap_eV": {"r²SCAN+rVV10": 5.27, "HSE06-D3(BJ)": 6.12}, "band_edges_from_the_vacuum_eV": {"r²SCAN+rVV10": {"highest_filled": -6.45, "lowest_empty": -1.18}, "HSE06-D3(BJ)": {"highest_filled": -7.12, "lowest_empty": -1.0}}, "dipole_e_Å": 0.27}, {"state": "the arriving gas", "is": "a molecule of CH₄O", "lengths_Å": {"O131–H135": 0.96}, "stiff_vibrations_per_cm": [1370, 1464, 1486, 1502, 2982, 3036, 3113, 3803], "bonded_neighbours_Å": {"O131": "H135 0.96, C130 1.42", "H135": "O131 0.96"}, "bader_charges_e": {"O131": -1.17, "H135": 0.61}, "homo_lumo_gap_eV": {"r²SCAN+rVV10": 6.37, "HSE06-D3(BJ)": 7.05}}, {"state": "the adsorbed complex", "is": "a minimum off the path, the lowest that was found with the gas whole, which may lie at another site", "energy_eV": -0.86, "lengths_Å": {"O131–H135": 0.99, "O131–H109": 1.71, "H135–O98": 1.74}, "bonded_neighbours_Å": {"O98": "H101 1.03, Si74 1.63", "H109": "O105 0.98", "O131": "H135 0.99, C130 1.43", "H135": "O131 0.99"}, "bader_charges_e": {"O98": -1.52, "H109": 0.7, "O131": -1.23, "H135": 0.68, "sum over the atoms from the gas": 0.02}, "gap_eV": {"r²SCAN+rVV10": 5.5, "HSE06-D3(BJ)": 6.31}, "dipole_e_Å": 0.52}, {"state": "the path's start", "is": "a minimum", "energy_eV": -0.64, "lengths_Å": {"Si112–O131": 3.9, "H135–O98": 1.68, "H101–N119": 1.59, "O131–H135": 0.99, "O98–H101": 1.04, "Si112–N119": 1.75}}, {"state": "intermediate 1", "is": "a minimum", "energy_eV": -0.58, "lengths_Å": {"Si112–O131": 3.83, "H135–O98": 1.53, "H101–N119": 1.15, "O131–H135": 1.01, "O98–H101": 1.41, "Si112–N119": 1.8}}, {"state": "the saddle", "is": "a saddle", "energy_eV": -0.27, "lengths_Å": {"Si112–O131": 2.16, "H135–O98": 1.3, "H101–N119": 1.05, "O131–H135": 1.11, "O98–H101": 1.73, "Si112–N119": 1.86}, "angles_deg": {"H135–O131–Si112": 107, "N119–Si112–O131": 86, "O131–H135–O98": 170, "H101–O98–H135": 74, "O98–H101–N119": 164, "Si112–N119–H101": 109}, "bonded_neighbours_Å": {"O98": "Si74 1.58", "H101": "N119 1.05", "Si112": "H113 1.48, H114 1.50, O104 1.62, O131 2.16, N119 1.86", "N119": "H129 1.03, H101 1.05, C116 1.52, Si112 1.86", "O131": "H135 1.11, C130 1.43, Si112 2.16", "H135": "O131 1.11"}, "bader_charges_e": {"O98": -1.53, "H101": 0.53, "Si112": 2.92, "N119": -1.47, "O131": -1.28, "H135": 0.67}, "gap_eV": {"r²SCAN+rVV10": 5.71, "HSE06-D3(BJ)": 6.52}, "dipole_e_Å": 0.58}, {"state": "the path's end", "is": "a minimum", "energy_eV": -0.42, "lengths_Å": {"Si112–O131": 1.82, "H135–O98": 1.01, "H101–N119": 1.03, "O131–H135": 1.56, "O98–H101": 2.03, "Si112–N119": 1.91}, "bonded_neighbours_Å": {"O98": "H135 1.01, Si74 1.61", "H101": "N119 1.03", "Si112": "H113 1.50, H114 1.52, O104 1.66, O131 1.82, N119 1.91", "N119": "H101 1.03, H129 1.03, C116 1.51, Si112 1.91", "O131": "C130 1.42, Si112 1.82", "H135": "O98 1.01"}, "bader_charges_e": {"O98": -1.53, "H101": 0.47, "Si112": 2.96, "N119": -1.39, "O131": -1.35, "H135": 0.7}, "gap_eV": {"r²SCAN+rVV10": 4.85, "HSE06-D3(BJ)": 5.64}, "dipole_e_Å": 0.3}, {"state": "the surface after the step", "is": "a minimum", "lengths_Å": {"Si112–O131": 1.67, "H135–O98": 0.97, "O131–H135": 1.81}, "bonded_neighbours_Å": {"O98": "H135 0.97, Si74 1.61", "Si112": "H114 1.48, H113 1.48, O104 1.62, O131 1.67", "O131": "C130 1.44, Si112 1.67", "H135": "O98 0.97"}, "bader_charges_e": {"O98": -1.5, "Si112": 2.93, "O131": -1.39, "H135": 0.69}, "gap_eV": {"r²SCAN+rVV10": 6.65, "HSE06-D3(BJ)": 7.63}, "band_edges_from_the_vacuum_eV": {"r²SCAN+rVV10": {"highest_filled": -7.69, "lowest_empty": -1.04}, "HSE06-D3(BJ)": {"highest_filled": -8.52, "lowest_empty": -0.89}}, "dipole_e_Å": 0.39}, {"state": "the leaving gas", "is": "a molecule of C₄H₁₁N", "lengths_Å": {"H101–N119": 1.02}, "stiff_vibrations_per_cm": [1637, 3430, 3511], "bonded_neighbours_Å": {"H101": "N119 1.02", "N119": "H129 1.02, H101 1.02, C116 1.47"}, "bader_charges_e": {"H101": 0.4, "N119": -1.18}, "homo_lumo_gap_eV": {"r²SCAN+rVV10": 5.45, "HSE06-D3(BJ)": 5.92}}]}, "structures": {"about": "Positions in Å of the reacting groups and the atoms that hold them, with the vacuum along +z. The slab is periodic in its plane, so two bonded atoms may be printed a cell apart. The minima and saddles are r²SCAN+rVV10's.", "the path's start": "Si74 1.21 10.58 12.44; O98 1.42 11.02 13.98; H101 2.17 10.52 14.50; O104 4.90 11.69 14.23; Si112 4.60 10.97 15.65; H113 4.14 11.95 16.66; H114 5.85 10.32 16.10; C115 3.73 8.47 17.42; C116 2.67 9.03 16.46; C117 1.70 9.94 17.21; C118 1.91 7.88 15.81; N119 3.32 9.81 15.36; H120 3.25 7.85 18.19; H121 4.45 7.86 16.89; H122 4.26 9.28 17.94; H123 0.90 10.26 16.54; H124 1.25 9.40 18.04; H125 2.20 10.83 17.60; H126 1.40 7.28 16.57; H127 2.59 7.22 15.26; H128 1.16 8.26 15.11; H129 3.71 9.14 14.70; C130 0.02 13.01 16.41; O131 1.28 13.02 15.74; H132 -0.79 12.70 15.75; H133 0.05 12.35 17.28; H134 -0.18 14.03 16.76; H135 1.29 12.27 15.10", "the saddle": "Si74 1.18 10.62 12.47; O98 1.29 11.10 13.98; H101 2.42 10.10 14.81; O104 4.88 11.72 14.25; Si112 4.41 11.14 15.70; H113 4.31 11.86 16.99; H114 5.59 10.27 15.98; C115 3.88 8.29 17.28; C116 2.72 8.84 16.47; C117 1.77 9.64 17.34; C118 1.96 7.71 15.77; N119 3.24 9.74 15.37; H120 3.50 7.59 18.02; H121 4.59 7.75 16.64; H122 4.42 9.08 17.80; H123 0.97 10.08 16.74; H124 1.32 8.98 18.08; H125 2.29 10.44 17.87; H126 1.55 7.02 16.51; H127 2.63 7.14 15.11; H128 1.14 8.10 15.17; H129 3.79 9.14 14.73; C130 1.97 12.90 16.53; O131 2.70 12.43 15.40; H132 0.95 12.52 16.52; H133 2.46 12.58 17.46; H134 1.95 14.00 16.53; H135 2.02 11.90 14.70", "the path's end": "Si74 1.16 10.62 12.41; O98 1.15 11.16 13.93; H101 2.40 9.88 14.89; O104 4.92 11.60 14.21; Si112 4.35 11.14 15.70; H113 4.47 11.75 17.07; H114 5.51 10.18 15.92; C115 3.94 8.28 17.39; C116 2.74 8.75 16.58; C117 1.79 9.59 17.42; C118 2.01 7.57 15.95; N119 3.23 9.61 15.43; H120 3.59 7.62 18.19; H121 4.65 7.73 16.77; H122 4.47 9.12 17.85; H123 0.97 9.98 16.82; H124 1.36 8.96 18.21; H125 2.31 10.42 17.90; H126 1.63 6.90 16.74; H127 2.68 6.99 15.31; H128 1.16 7.90 15.35; H129 3.81 9.00 14.82; C130 2.26 12.88 16.52; O131 2.90 12.21 15.45; H132 1.20 12.63 16.54; H133 2.71 12.60 17.49; H134 2.38 13.96 16.43; H135 1.87 11.68 14.42"}, "notes_on_the_results": {"doubts": ["O98–H101 parted between the path's start and intermediate 1, where no saddle was located, so the saddles given are those of other parts of the step.", "At the path's end what is to leave is still bonded to an overfull atom (Si112–N119). No sound way on from there was found, so a higher saddle may follow."]}, "run_times": ["search for the lowest product with the learned potential PET-MAD and D3(BJ), 2 runs (135 to 145 atoms): 475 to 955 s each on 16 vCPUs (AMD EPYC, Intel Xeon).", "first guesses at the step's saddles with the learned potential PET-MAD and D3(BJ), 2 runs (135 to 145 atoms): 405 to 638 s each on 16 vCPUs (AMD EPYC, Intel Xeon).", "relaxations with a learned potential, and not DFT, 3 runs (119 to 135 atoms): 17 to 52 s each on one shared H100.", "checks of the proposed structures with the learned potential PET-MAD and D3(BJ), 3 runs (135 to 145 atoms): 57 to 386 s each on 8 vCPUs (AMD EPYC, Intel Xeon).", "search for the step's paths with the learned potential PET-MAD and D3(BJ) (135 atoms): 4,300 s on 16 vCPUs (Intel Xeon).", "searches for saddles and their ends with a learned potential, and not DFT, 3 runs (135 atoms): 43 to 404 s each on one shared H100.", "single points of a molecule or a capped cluster in HSE06-D3(BJ), ωB97M-V, r²SCAN+rVV10, in a triple-zeta basis, in PySCF, 4 runs (6 to 26 atoms): 22 to 192 s each on 8 vCPUs (AMD EPYC, Intel Xeon).", "CCSD(T) of a molecule or a capped cluster in a triple-zeta basis, with MP2 in a quadruple-zeta one, in PySCF (26 atoms): 1,093 s on 16 vCPUs (AMD EPYC).", "CCSD(T) of a molecule or a capped cluster in a triple-zeta basis, with MP2 in a quadruple-zeta one, in PySCF, 3 runs (6 to 16 atoms): 11 to 205 s each on 8 vCPUs (AMD EPYC).", "single points of a molecule or a capped cluster in HSE06-D3(BJ), ωB97M-V, r²SCAN+rVV10, in a triple-zeta basis, in PySCF, 3 runs (32 atoms): 217 to 283 s each on 16 vCPUs (AMD EPYC).", "CCSD(T) of a molecule or a capped cluster in a triple-zeta basis, with MP2 in a quadruple-zeta one, in PySCF, in which at least one calculation stopped for want of memory, 3 runs (32 atoms): 68 to 91 s each on 16 vCPUs (AMD EPYC).", "CCSD(T) of a molecule or a capped cluster in a triple-zeta basis, with MP2 in a quadruple-zeta one, in PySCF, 3 runs (32 atoms): 1,607 to 2,254 s each on 32 vCPUs (AMD EPYC)."]}